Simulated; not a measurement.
{"material": "amorphous SiO₂/largely crystalline HfO₂ with an oxide layer of 75% Lu and 25% Al", "family": "dipole layers between amorphous silica and largely crystalline hafnia", "design": {"dopant": "Al", "codopant": "Lu", "share": 75}, "added_cations_1e14_per_cm2": {"Al": 1.81, "Lu": 5.44}, "method": "Learned potentials made this structure. NEP89 quenched the two films, and PET-MAD relaxed them, and then, with every mass set to 25 u, melted the middle of the stack at 5000 K, held it at 3200 K for 4.5 ps, cooled it to 1400 K in 9 ps and then to 100 K, and relaxed it. r²SCAN at 500 eV (PAW, Γ point, dipole correction) then relaxed it for up to 12 steps, towards 0.12 eV/Å. Atoms tagged 0 stayed where the potentials put them, and those tagged 2 moved as one body. The undoped stacks' and crystalline oxides' values were calculated beforehand in the DFT code, with the same PAW files. A threshold shift is the vacuum step of a blank, which is the same stack with a layer of HfO₂, less this stack's.", "check_against_measurements": "This method missed its check: for six elements, differences between mean shifts were 0.32 V off, where 0.25 was allowed and predicting no change gives 0.44. That supports a large change's direction, and not its size. The other quantities are unchecked. Measured with Al alone, in other stacks: +40 mV for each 10¹⁴/cm² (Suarez-Segovia et al., IEEE Electron Device Letters), and +0.12 V for 0.56 nm of its oxide (Zheng et al., IEEE Transactions on Electron Devices, 2022). No measured shift was compared for Lu.", "limits": "There is no silicon channel, gate metal or fixed charge, and the layer was put at the interface by hand. The potentials have no explicit long-range electrostatics. PET-MAD's energies favour large dipoles more than r²SCAN's do, so it probably exaggerates differences between layers. The slab's free faces can set its gap. The melt's height is fixed by an assumed volume for each oxide, which the added thickness mostly repeats.", "note": "This is one small glass. Its step scatters from glass to glass by 0.6 to 1.2 V, depending on the layer, so only the mean of many is a prediction. A state's shares are as the DFT code divides it among the atoms, and another division would give other shares.", "zero_of_the_shifts": "The blank only adds HfO₂ to HfO₂, which should shift nothing, yet its vacuum step lies 0.26 ± 0.05 V from that of the stack with no layer, for an unknown cause. So the zero of these shifts is unsure by about that much, and those from the blank were mostly more negative than the measured ones. This layer's mean shift is negative from the blank and positive from the stack with no layer, so the calculation doesn't show which way it moves a threshold.", "threshold_shift_of_all_cells_V": {"mean": -0.116, "standard_error": 0.075, "cells": 128, "mean_from_the_stack_with_no_layer": 0.149}, "r2SCAN": {"vacuum_step_hafnia_less_silica_eV": -2.501, "slab_gap_eV": 3.481, "highest_filled_state_shares": {"O": 0.9, "Si": 0.03, "Hf": 0.0, "Lu": 0.06, "Al": 0.0}, "lowest_empty_state_shares": {"O": 0.43, "Si": 0.0, "Hf": 0.56, "Lu": 0.01, "Al": 0.0}, "threshold_shift_V": 1.073, "largest_force_left_eV_per_angstrom": 0.069, "dopants": {"Al": {"effective_coordination_number": 4.26, "oxygen_bond_angstrom": 1.802, "share_of_its_oxygens_on_Si": 0.29, "share_of_its_oxygens_on_Hf": 0.57}, "Lu": {"effective_coordination_number": 5.27, "oxygen_bond_angstrom": 2.213, "share_of_its_oxygens_on_Si": 0.5, "share_of_its_oxygens_on_Hf": 0.45}}, "Si_O_Si_bridges": 41, "oxygens_on_one_Si": 14, "O_O_bonds": 0}, "structure_from_the_learned_potentials": {"cell_angstrom": [10.5, 10.5, 29.0], "elements": "O Si Si Si O O O Si O O O Si Si O Si O Si Si Si O Si O O Si O O O Si Si O O O O O Si O O Si O O Si O O O O Si O O Si O O O O Si O Si O O O Si Si O O Si O O O O O O O O O O O O O O O Hf O O O Hf O O O Hf O O Hf O Hf O O O O Hf O O O Hf O O Hf O O Hf Hf Hf O O O Hf O Hf O O O O O Hf Hf Hf Hf O O O Hf Hf O O Hf O O O Hf Hf Hf O Hf O O O Lu O O Lu O Al Lu O Al O O Lu Lu Lu O O O O O O", "tags": "00111100000110111001000110100110001110100111110011010100111110001101111012212111111212121221211121122221122121122121221212122111122212221121222111111111111111111111", "positions_angstrom": [[3.377, 3.662, 5.908], [4.443, 4.417, 6.891], [7.329, 6.815, 8.912], [9.11, 0.068, 15.175], [10.486, 8.846, 12.044], [2.071, 7.126, 11.878], [4.053, 10.207, 8.356], [3.452, 9.07, 7.353], [10.32, 10.194, 5.721], [0.429, 7.787, 7.004], [9.6, 4.135, 7.219], [3.479, 10.255, 12.263], [5.052, 0.258, 9.54], [0.727, 4.237, 5.264], [7.889, 6.055, 13.657], [5.367, 1.82, 9.271], [1.279, 8.371, 11.22], [1.226, 7.245, 8.353], [0.24, 4.218, 8.337], [6.624, 5.48, 12.795], [5.361, 7.169, 6.836], [0.87, 9.965, 8.176], [9.397, 2.346, 5.23], [7.914, 9.484, 9.846], [0.736, 1.186, 10.053], [4.699, 8.564, 6.449], [8.198, 4.06, 11.303], [9.644, 3.925, 5.632], [10.428, 0.563, 8.851], [4.547, 0.146, 11.111], [9.005, 0.036, 9.395], [4.219, 6.012, 6.769], [7.773, 5.666, 7.863], [6.551, 6.678, 5.844], [2.908, 1.802, 14.615], [5.644, 4.079, 10.647], [10.303, 3.713, 9.802], [0.819, 9.331, 6.676], [9.797, 4.26, 16.413], [2.749, 7.837, 8.191], [1.814, 3.294, 6.11], [8.298, 8.089, 9.085], [2.798, 1.176, 13.019], [7.939, 9.329, 11.46], [8.639, 7.185, 12.769], [1.417, 5.792, 12.528], [6.019, 4.172, 6.499], [0.948, 5.666, 8.449], [6.835, 4.93, 11.266], [10.347, 2.997, 12.378], [9.992, 1.498, 7.598], [8.496, 1.526, 14.865], [1.41, 1.772, 5.7], [4.615, 3.193, 9.734], [2.364, 9.515, 6.225], [7.235, 5.285, 6.354], [3.967, 9.4, 13.507], [1.07, 6.12, 14.075], [0.762, 7.894, 9.77], [9.793, 4.092, 11.313], [8.97, 8.745, 12.55], [4.112, 3.984, 8.416], [5.928, 7.349, 8.364], [10.37, 1.303, 6.016], [7.122, 6.23, 10.38], [2.513, 4.606, 12.671], [1.483, 3.366, 7.708], [8.314, 3.59, 19.746], [6.432, 9.94, 9.43], [0.093, 5.461, 11.63], [3.327, 2.874, 10.56], [8.346, 4.826, 5.237], [1.664, 5.792, 16.46], [3.309, 5.181, 21.952], [10.308, 10.43, 21.949], [8.582, 1.132, 20.101], [6.808, 7.708, 21.762], [2.158, 1.89, 17.73], [1.686, 2.875, 14.979], [4.051, 5.135, 18.947], [4.931, 6.574, 20.173], [1.495, 1.431, 20.177], [8.386, 8.776, 19.454], [10.309, 3.707, 23.338], [3.136, 9.984, 18.652], [8.557, 2.413, 23.709], [0.23, 9.332, 18.406], [1.558, 1.044, 22.232], [3.846, 4.407, 17.064], [5.058, 7.666, 23.718], [3.309, 3.706, 23.335], [2.125, 8.808, 16.272], [5.06, 1.043, 22.232], [9.718, 6.656, 17.733], [5.145, 3.691, 19.63], [8.889, 9.551, 13.93], [3.307, 2.455, 21.749], [8.802, 10.387, 18.323], [5.027, 1.116, 20.099], [1.562, 4.854, 23.769], [3.308, 10.428, 21.946], [8.558, 6.299, 22.249], [1.558, 2.413, 23.703], [10.148, 1.364, 17.976], [5.426, 3.385, 16.346], [8.559, 10.11, 23.766], [10.309, 5.183, 21.956], [6.847, 7.472, 19.647], [10.308, 8.963, 23.344], [1.37, 0.112, 17.144], [2.514, 4.03, 19.328], [5.058, 2.412, 23.704], [10.301, 2.458, 21.751], [10.209, 7.632, 19.41], [5.059, 4.852, 23.768], [3.433, 8.24, 19.694], [10.3, 7.71, 21.763], [8.556, 7.667, 23.724], [8.587, 6.31, 20.058], [6.807, 2.456, 21.75], [7.722, 6.814, 15.096], [8.558, 1.046, 22.235], [6.708, 2.378, 19.442], [5.061, 6.295, 22.246], [6.81, 3.705, 23.337], [7.07, 3.538, 17.537], [5.441, 8.906, 19.277], [3.641, 7.066, 18.05], [5.098, 10.412, 17.932], [3.309, 8.962, 23.341], [6.81, 5.182, 21.954], [1.56, 10.108, 23.763], [10.18, 2.444, 19.71], [5.057, 10.108, 23.764], [1.556, 7.667, 23.716], [8.56, 4.854, 23.77], [8.612, 4.88, 18.214], [3.29, 2.123, 19.467], [6.809, 8.961, 23.344], [4.735, 1.897, 17.675], [1.559, 6.296, 22.246], [6.809, 10.428, 21.949], [3.306, 7.706, 21.761], [10.494, 4.195, 18.849], [5.892, 7.02, 16.105], [4.23, 2.75, 14.751], [0.206, 0.334, 15.508], [10.068, 6.218, 15.585], [8.486, 9.797, 16.46], [3.614, 9.217, 15.214], [3.246, 5.031, 14.656], [8.963, 4.903, 14.02], [2.65, 7.193, 16.6], [6.942, 0.699, 18.201], [6.761, 6.325, 17.996], [1.677, 2.279, 11.445], [9.855, 3.03, 14.544], [1.388, 3.837, 17.279], [5.516, 5.063, 15.307], [3.002, 0.485, 15.563], [1.645, 7.172, 19.909], [3.808, 7.162, 15.251], [5.075, 9.239, 16.307], [2.283, 9.636, 11.368]]}, "structure_after_r2SCAN": {"cell_angstrom": [10.5, 10.5, 29.0], "elements": "O Si Si Si O O O Si O O O Si Si O Si O Si Si Si O Si O O Si O O O Si Si O O O O O Si O O Si O O Si O O O O Si O O Si O O O O Si O Si O O O Si Si O O Si O O O O O O O O O O O O O O O Hf O O O Hf O O O Hf O O Hf O Hf O O O O Hf O O O Hf O O Hf O O Hf Hf Hf O O O Hf O Hf O O O O O Hf Hf Hf Hf O O O Hf Hf O O Hf O O O Hf Hf Hf O Hf O O O Lu O O Lu O Al Lu O Al O O Lu Lu Lu O O O O O O", "tags": "00111100000110111001000110100110001110100111110011010100111110001101111012212111111212121221211121122221122121122121221212122111122212221121222111111111111111111111", "positions_angstrom": [[3.377, 3.662, 5.908], [4.443, 4.417, 6.891], [7.302, 6.776, 8.93], [8.847, -0.27, 15.196], [10.415, 8.555, 12.161], [1.925, 6.841, 11.872], [4.053, 10.207, 8.356], [3.452, 9.07, 7.353], [10.32, 10.194, 5.721], [0.429, 7.787, 7.004], [9.6, 4.135, 7.219], [3.374, 9.992, 12.248], [5.02, 0.19, 9.584], [0.727, 4.237, 5.264], [7.712, 5.815, 13.632], [5.314, 1.76, 9.357], [1.175, 8.14, 11.251], [1.226, 7.245, 8.353], [0.24, 4.218, 8.337], [6.444, 5.291, 12.772], [5.361, 7.169, 6.836], [0.87, 9.965, 8.176], [9.397, 2.346, 5.23], [7.915, 9.44, 9.84], [0.708, 1.156, 10.084], [4.699, 8.564, 6.449], [8.022, 3.91, 11.193], [9.644, 3.925, 5.632], [10.428, 0.563, 8.851], [4.453, -0.03, 11.138], [9.004, -0.003, 9.391], [4.219, 6.012, 6.769], [7.773, 5.666, 7.863], [6.551, 6.678, 5.844], [2.632, 1.371, 14.628], [5.448, 4.031, 10.678], [10.231, 3.663, 9.761], [0.819, 9.331, 6.676], [9.513, 3.819, 16.357], [2.749, 7.837, 8.191], [1.814, 3.294, 6.11], [8.291, 8.03, 9.11], [2.627, 0.865, 13.015], [7.94, 9.202, 11.444], [8.455, 6.953, 12.768], [1.188, 5.571, 12.555], [6.019, 4.172, 6.499], [0.948, 5.666, 8.449], [6.692, 4.83, 11.218], [10.111, 2.776, 12.3], [9.992, 1.498, 7.598], [8.256, 1.193, 14.863], [1.41, 1.772, 5.7], [4.503, 3.123, 9.718], [2.364, 9.515, 6.225], [7.235, 5.285, 6.354], [3.805, 9.092, 13.496], [0.87, 5.896, 14.104], [0.68, 7.827, 9.766], [9.617, 3.913, 11.247], [8.858, 8.497, 12.551], [4.112, 3.984, 8.416], [5.928, 7.349, 8.364], [10.37, 1.303, 6.016], [7.024, 6.148, 10.376], [2.199, 4.292, 12.685], [1.483, 3.366, 7.708], [7.986, 3.061, 19.736], [6.423, 9.913, 9.481], [-0.144, 5.29, 11.674], [3.191, 2.761, 10.486], [8.346, 4.826, 5.237], [1.4, 5.316, 16.454], [2.97, 4.628, 21.946], [9.968, 9.877, 21.943], [8.266, 0.605, 20.112], [6.468, 7.155, 21.756], [1.851, 1.398, 17.714], [1.404, 2.45, 14.943], [3.654, 4.624, 18.968], [4.6, 6.044, 20.167], [1.159, 0.882, 20.176], [8.057, 8.238, 19.447], [9.969, 3.154, 23.331], [2.815, 9.487, 18.67], [8.217, 1.86, 23.703], [-0.09, 8.796, 18.395], [1.219, 0.49, 22.225], [3.511, 3.907, 17.091], [4.718, 7.112, 23.711], [2.97, 3.152, 23.328], [1.843, 8.352, 16.242], [4.72, 0.489, 22.225], [9.415, 6.146, 17.742], [4.785, 3.189, 19.616], [8.666, 9.238, 13.948], [2.967, 1.901, 21.742], [8.485, 9.875, 18.347], [4.688, 0.593, 20.101], [1.223, 4.3, 23.762], [2.969, 9.874, 21.94], [8.219, 5.746, 22.243], [1.218, 1.86, 23.696], [9.842, 0.833, 18.008], [5.105, 2.916, 16.375], [8.219, 9.557, 23.759], [9.97, 4.63, 21.95], [6.518, 6.943, 19.637], [9.968, 8.409, 23.338], [1.066, -0.385, 17.161], [2.138, 3.492, 19.34], [4.719, 1.859, 23.697], [9.961, 1.905, 21.744], [9.884, 7.109, 19.406], [4.719, 4.299, 23.761], [3.113, 7.729, 19.69], [9.96, 7.156, 21.756], [8.216, 7.114, 23.718], [8.253, 5.77, 20.054], [6.468, 1.903, 21.743], [7.479, 6.47, 15.106], [8.218, 0.493, 22.228], [6.358, 1.872, 19.434], [4.721, 5.741, 22.239], [6.47, 3.152, 23.331], [6.761, 3.033, 17.549], [5.118, 8.377, 19.265], [3.314, 6.574, 18.045], [4.775, 9.911, 17.944], [2.969, 8.408, 23.334], [6.471, 4.628, 21.948], [1.22, 9.555, 23.756], [9.849, 1.926, 19.705], [4.718, 9.555, 23.757], [1.216, 7.113, 23.71], [8.221, 4.301, 23.763], [8.296, 4.359, 18.199], [2.944, 1.6, 19.46], [6.469, 8.407, 23.337], [4.445, 1.401, 17.686], [1.219, 5.742, 22.239], [6.47, 9.875, 21.943], [2.967, 7.153, 21.754], [10.153, 3.666, 18.815], [5.628, 6.575, 16.082], [3.942, 2.324, 14.784], [-0.056, -0.082, 15.541], [9.826, 5.825, 15.597], [8.177, 9.449, 16.453], [3.346, 8.788, 15.168], [2.992, 4.603, 14.672], [8.762, 4.631, 13.977], [2.367, 6.743, 16.571], [6.614, 0.166, 18.255], [6.481, 5.847, 17.963], [1.614, 2.216, 11.535], [9.594, 2.693, 14.434], [1.065, 3.344, 17.246], [5.216, 4.612, 15.35], [2.708, 0.038, 15.546], [1.327, 6.625, 19.91], [3.534, 6.73, 15.226], [4.778, 8.775, 16.308], [2.203, 9.37, 11.348]]}, "run_times": ["melt and quench of 2 cells with the learned potential PET-MAD, 64 runs (164 atoms): 2,341 to 5,345 s each on 4 vCPUs (AMD EPYC, Intel Xeon).", "r²SCAN relaxation, 128 runs (164 atoms): 129 to 1,800 s each on 16 vCPUs (AMD EPYC, Intel Xeon).", "HSE06 single point, 4 runs (164 atoms): 453 to 1,175 s each on 16 vCPUs (AMD EPYC, Intel Xeon)."]}